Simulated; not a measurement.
{"formula": "Au3Ga2", "space_group": "Pnma", "property": "relaxed structure and formation energy", "method": {"name": "r²SCAN", "program": "our DFT code", "known_error": "On alloys and other crystals with few anions or none in our tests, it missed measured formation enthalpies by 0.05 eV per atom and volumes by 1.5% on average. Its competing phases and elements may have used any of our builds. Put on one zero, their energies agreed within 0.13 meV per atom in nine of ten, but about one magnetic run in fifty ended in another state."}, "notes": ["A learned potential took the relaxation's first steps, and DFT finished it. No distortion of lower symmetry was looked for, except any that an order of spins or orbitals brings, so the crystal may be unstable against one.", "The values with spin–orbit coupling rest on a further run, with no atom moved. All the others leave it out. In our tests on six compounds, our DFT code and VASP differed by 0.01 eV per atom on average in the coupling's effect on the formation energy.", "The hull is built from a list of measured and predicted phases of these elements, in the same method. Most of those were relaxed by a learned potential and then loosely by DFT, which in a few left the potential's cell as it was.", "In our tests the cohesive energies of 22 transition metals missed by 0.4 eV per atom on average, and a compound carries its elements' errors in proportion.", "The states at the Fermi level are averaged over about 0.1 eV.", "A label such as Au1 counts that element's sites, in the structure's order.", "The formation energy is relative to fcc Au and α-Ga."], "structure": {"cell": {"a": 12.16, "b": 3.686, "c": 8.049}, "sites": [["Au", "4c", 0.0194, 0.25, 0.1246], ["Au", "4c", 0.1571, 0.25, 0.4413], ["Au", "4c", 0.1697, 0.25, 0.8194], ["Ga", "4c", 0.236, 0.25, 0.129], ["Ga", "4c", 0.4875, 0.25, 0.8536]], "relaxed_in": "r²SCAN", "before_relaxation": {"source": "a calculated one from the Alexandria database", "space_group": "Pnma", "cell": {"a": 12.12, "b": 3.706, "c": 8.349}, "sites": [["Au", "4c", 0.0178, 0.25, 0.1242], ["Au", "4c", 0.1583, 0.25, 0.4447], ["Au", "4c", 0.1711, 0.25, 0.8222], ["Ga", "4c", 0.2355, 0.25, 0.1314], ["Ga", "4c", 0.487, 0.25, 0.8523]]}}, "values": {"formation_energy_eV_per_atom": -0.188, "energy_above_hull_meV_per_atom": 0, "cohesive_energy_eV_per_atom": 3.38, "band_gap_eV": 0.0, "states_at_fermi_level_per_eV_per_atom": 0.25, "unenhanced_sommerfeld_coefficient_mJ_per_K2_per_mol_of_atoms": 0.58, "density_g_per_cm3": 13.44, "volume_Å3_per_atom": 18.04, "magnetic_order": "none", "formation_energy_with_spin_orbit_eV_per_atom": -0.201, "band_gap_with_spin_orbit_eV": 0.0, "states_at_fermi_level_with_spin_orbit_per_eV_per_atom": 0.24, "dimensions_of_bonding": 3, "is_polar": false, "nearest_neighbours_Å": {"Au–Ga": 2.61}, "neighbours": {"Au1": "3 Ga (2 at 2.61 and 1 at 2.63 Å) and 6 Au at 2.77 to 3.06 Å", "Au2": "6 Ga (3 at 2.64, 1 at 2.69 and 2 at 2.71 Å) and 4 Au (2 at 2.97 and 2 at 3.05 Å)", "Au3": "4 Ga (2 at 2.62 and 2 at 2.66 Å) and 6 Au at 2.97 to 3.06 Å", "Ga1": "7 Au at 2.62 to 2.71 Å", "Ga2": "6 Au (2 at 2.61, 1 at 2.62 and 3 at 2.64 Å) and 2 Ga at 3.01 Å"}, "lowest_mixture_of_other_formulas": [{"formula": "Au2Ga", "space_group": "P2_1/m", "share_of_atoms": 0.6, "formation_energy_eV_per_atom": -0.153, "structure_is_from": "Alexandria"}, {"formula": "AuGa", "space_group": "Pnma", "share_of_atoms": 0.4, "formation_energy_eV_per_atom": -0.219, "structure_is_from": "the Materials Project"}], "energy_above_that_mixture_meV_per_atom": -8}, "notes_on_the_results": {"notes": ["The Au₂Ga in the mixture lies 18 meV per atom below a measured form, which is in space group Cmc2_1 (COD 1510410).", "Another structure of this formula, one built by analogy with a form of Au₃In₂, in space group P-3m1, lies 40 meV per atom above the crystal.", "The relaxed crystal is itself among the listed phases, one from Alexandria.", "No lower state came from starting with parallel spins."]}, "run_times": {"relaxation_and_ground_state": ["The learned potential PET-MAD, first guess at the structure, which DFT may not use (20 atoms): 18 s on 4 vCPUs (AMD EPYC).", "Our DFT code, r²SCAN single point, 2 runs (20 atoms): 14 s (84 k-points, light settings) and 28 s (24 k-points, spin-polarised) on 4 vCPUs (AMD EPYC).", "Our DFT code, r²SCAN single point, 3 runs (20 atoms): from 12 s (84 k-points, spin-polarised, light settings) to 16 s (240 k-points) on 16 vCPUs (AMD EPYC), summing to 41 s.", "Our DFT code, r²SCAN relaxation, 2 runs (20 atoms): 25 s (120 k-points, 6 steps) and 39 s (240 k-points, 5 steps) on 16 vCPUs.", "Our DFT code, r²SCAN single point with band energies (20 atoms, 144 k-points, bands at 120 k-points): 28 s on 16 vCPUs (AMD EPYC).", "Our DFT code, r²SCAN single point with density of states (20 atoms, 64 k-points, 512-point k-mesh for the density of states): 27 s on 16 vCPUs (AMD EPYC).", "Our DFT code, r²SCAN+SOC single point with density of states (20 atoms, 64 k-points, 512-point k-mesh for the density of states): 89 s on 16 vCPUs (AMD EPYC).", "Together these used 70 vCPU-minutes."]}}